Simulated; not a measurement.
{"formula": "MnAuO3", "space_group": "P2_1/m", "property": "lattice thermal conductivity", "of": {"temperature_K": 600}, "method": {"name": "the phonons' Boltzmann equation with three-phonon, four-phonon and isotope scattering but none by spins, and wave-like tunnelling between branches, on forces from r²SCAN+U", "program": "The DFT code, phono3py 4.13 and FourPhonon 1.3, with our own scripts for the force constants", "known_error": "In our test of r²SCAN near 300 K on 44 crystals that are bonded in three dimensions, it lay typically 13% above single crystals' measured values and 50% above polycrystals', and one in ten was off by a factor of 2. None of those was a metal or a magnet, or held hydrogen."}, "notes": ["The conductivity is a mean over directions, for the perfect lattice as it is at 0 K, whether or not that survives to this temperature.", "The force constants were fitted to the forces in 70 randomly displaced supercells, with Born charges found by perturbation theory with PBEsol+U, on the crystal as relaxed in that, with a U of 3.9 eV on Mn.", "The forces are those of the antiferromagnetic state that was calculated, at 0 K. Heat that the spins carry is left out, and so is their scattering of phonons. That scattering would lower the lattice's part, above all where the spins are disordered. In our test at 300 K, MnF₂, MnO and MnTe, and NiO and Fe₂O₃ with a U, came out at 0.7 to 1.4 times their measured conductivities, but Cr₂O₃ at 3.4 times.", "The strongest bonds set the cubic forces' share, which says little of a loosely held atom.", "The carriers' medians are weighted by the heat that each mode carries, and that of the free path needn't be the product of the other two. These medians follow whichever modes still carry the heat, so more scattering can raise them.", "The carriers' speed along a direction is only its part that way, and the figures that name no direction are of the mean.", "Branches are counted from the lowest at each wavevector.", "The phonons' mesh has 891 wavevectors, and a listed mode's share of the heat is that of all its equivalent wavevectors together. The modes nearest Γ also stand for the longer waves that the mesh misses, so their shares, and those of the lowest frequencies, depend on the mesh.", "Tunnelling between branches is in the conductivity, and is left out of the shares of the heat and of the medians.", "The crystal is taken as perfectly ordered, and any mixing of its elements on one kind of site, as in a solid solution, would usually lower the conductivity, and greatly if their masses differ widely.", "An element's sites are numbered in the order in which the structure lists them.", "The heat capacity and the diffusivity too are the vibrations' alone.", "Wavevectors q are in the reciprocal axes of the conventional cell.", "The values leave out spin–orbit coupling.", "The remaining notes are on the crystal's structure and ground state.", "In our tests on oxides, the gap in r²SCAN with a U missed measured ones by 0.5 eV on average, and was about as often too wide as too narrow.", "r²SCAN+U can choose the wrong magnetic order, or give one to a crystal that really has none."], "structure": {"cell": {"a": 4.47, "b": 5.939, "c": 4.942, "beta": 97.15}, "sites": [["Mn", "2e", 0.4692, 0.25, 0.5297], ["Au", "2a", 0, 0, 0], ["O", "2e", 0.249, 0.25, 0.8805], ["O", "4f", 0.2681, 0.5047, 0.3501]], "relaxed_in": "r²SCAN+U (U = 1.7 eV on Mn)", "starting_structure": "a calculated one from the Alexandria database"}, "values": {"conductivity_W_per_m_K": 11, "conductivity_by_axis_W_per_m_K": {"a": 6.8, "b": 16, "c": 9.5}, "principal_conductivities_W_per_m_K": [4.6, 13, 16], "isotopically_pure_conductivity_W_per_m_K": 11, "conductivity_in_100_nm_grains_W_per_m_K": 7.5, "conductivity_by_axis_within_one_100_nm_grain_W_per_m_K": {"a": 4.5, "b": 12, "c": 5.8}, "frequency_below_which_heat_is_carried_in_100_nm_grains_cm-1": {"50%": 83, "90%": 283}, "percent_of_heat_by_the_lowest_three_branches_in_100_nm_grains": 60, "lattice_thermal_diffusivity_mm2_per_s": 3.7, "isochoric_heat_capacity_MJ_per_m3_K": 2.93, "heat_carriers": {"median_free_path_nm": 31, "median_speed_km_per_s": 2.8, "median_lifetime_ps": 11, "percent_of_heat_capacity_that_carries_half_the_heat": 2.1}, "heat_carriers_along_the_best_direction": {"median_speed_km_per_s": 2.3, "median_lifetime_ps": 9.2, "percent_of_heat_capacity_that_carries_half_the_heat": 2.1}, "heat_carriers_along_the_worst_direction": {"median_speed_km_per_s": 1.8, "median_lifetime_ps": 20, "percent_of_heat_capacity_that_carries_half_the_heat": 0.3}, "frequency_below_which_heat_is_carried_cm-1": {"50%": 64, "90%": 227}, "percent_of_heat_by_frequency_cm-1": {"0 to 50": 38, "50 to 100": 31, "100 to 150": 15, "150 to 200": 4, "200 to 250": 3, "250 to 300": 2, "300 to 350": 2, "over 350": 5}, "percent_of_heat_by_branch": {"1": 24, "2": 30, "3": 16, "4": 5, "5": 5, "6": 4, "7 to 30": 15}, "modes_that_carry_the_most_heat": [{"branch": 2, "at": "q = (0, 0, 1/9)", "equivalent_wavevectors": 2, "frequency_cm-1": 20, "speed_km_per_s": 2.8, "lifetime_ps": 200, "percent_of_heat": 2.2}, {"branch": 2, "at": "q = (0, 1/9, 0)", "equivalent_wavevectors": 2, "frequency_cm-1": 17, "speed_km_per_s": 2.8, "lifetime_ps": 220, "percent_of_heat": 1.8}, {"branch": 2, "at": "q = (0, 1/9, 1/9)", "equivalent_wavevectors": 4, "frequency_cm-1": 35, "speed_km_per_s": 3.9, "lifetime_ps": 44, "percent_of_heat": 1.5}, {"branch": 2, "at": "q = (1/11, 1/9, 0)", "equivalent_wavevectors": 4, "frequency_cm-1": 33, "speed_km_per_s": 3.9, "lifetime_ps": 46, "percent_of_heat": 1.4}, {"branch": 2, "at": "q = (1/11, 1/9, 1/9)", "equivalent_wavevectors": 4, "frequency_cm-1": 44, "speed_km_per_s": 4.0, "lifetime_ps": 43, "percent_of_heat": 1.3}, {"branch": 3, "at": "q = (0, 1/9, 0)", "equivalent_wavevectors": 2, "frequency_cm-1": 36, "speed_km_per_s": 5.5, "lifetime_ps": 39, "percent_of_heat": 1.3}, {"branch": 2, "at": "q = (1/11, 0, 0)", "equivalent_wavevectors": 2, "frequency_cm-1": 18, "speed_km_per_s": 3.4, "lifetime_ps": 85, "percent_of_heat": 1.2}, {"branch": 1, "at": "q = (0, 0, 1/9)", "equivalent_wavevectors": 2, "frequency_cm-1": 20, "speed_km_per_s": 3.4, "lifetime_ps": 75, "percent_of_heat": 1.2}], "heat_capacity_weighted_anharmonic_linewidth_percent_of_frequency": 2.0, "cubic_forces_at_classical_thermal_displacements_percent_of_harmonic": 20, "four_phonon_percent_of_heat_carrying_phonons_scattering": 10, "tunnelling_percent_of_conductivity": 3}, "ground_state": {"method": "r²SCAN+U", "program": "dft", "energy_above_hull_meV_per_atom": 72, "magnetic_order": "antiferromagnetic"}, "notes_on_the_results": {"notes": ["The direction of the lowest principal value lies 32° from a.", "The conductivity would be 11% higher without four-phonon scattering, and 1% lower in the relaxation-time approximation.", "Our own correction for the longest sound waves, which phono3py's mesh samples poorly, gives 9% of the conductivity.", "The grains' walls are taken to scatter every phonon. The conductivity in grains includes 0.29 W/(m K) of tunnelling, which was calculated again with the walls' scattering added to the modes' widths. The values by axis within one grain include tunnelling.", "By the fitted force constants, the lowest optical mode at Γ is 111 cm⁻¹, with 90% of its kinetic energy on Au; and the lowest mode of the waves that double the cell, at q = (1/2, 0, 1/2), is 43 cm⁻¹, with 68% of its kinetic energy on Au, 17% on Mn and 14% on O (10% on O2). A mode can be low because its atoms are heavy, so these shares needn't show which atom is held most loosely.", "A separate calculation of its harmonic spectrum, by frozen waves, found no imaginary mode at its own wavevectors."]}, "run_times": {"this_property": ["Drawing of randomly displaced supercells: 2 s on 4 vCPUs (AMD EPYC).", "r²SCAN+U single point, 74 runs (spin-polarised): from 27 s (60 atoms, 8 k-points) to 2.5 min (100 atoms, 12 k-points) on 16 vCPUs (AMD EPYC), summing to 76 min.", "PBEsol+U single point, 4 runs (20 atoms, spin-polarised): from 9 s (24 k-points, light settings) to 11 s (36 k-points) on 4 vCPUs (AMD EPYC), summing to 41 s.", "PBEsol+U single point (20 atoms, 160 k-points, spin-polarised): 14 s on 16 vCPUs (AMD EPYC).", "PBEsol+U search for the lowest filling of the orbitals, 2 runs (20 atoms, 18 k-points, spin-polarised, light settings): 8 to 11 s each on 4 vCPUs (AMD EPYC).", "PBEsol+U relaxation (20 atoms, 36 k-points, spin-polarised, 7 steps): 12 s on 16 vCPUs (AMD EPYC).", "PBEsol+U single point with band energies, 3 runs (20 atoms, 160 k-points, spin-polarised): from 21 s (bands at 51 k-points) to 27 s (bands at 103 k-points) on 16 vCPUs (AMD EPYC), summing to 69 s.", "PBEsol+U DFPT permittivity and Born charges with their ground state (20 atoms, 96 k-points, further k-points of its own for the field's response, spin-polarised): 84 s on 16 vCPUs (AMD EPYC).", "phono3py and FourPhonon, phonon Boltzmann transport with three-phonon scattering and randomly sampled four-phonon processes, after a fit of force constants to given forces (10 atoms, 891 three-phonon q-points): 5.5 min on 16 vCPUs (Intel Xeon).", "Together these used 23 vCPU-hours."]}}